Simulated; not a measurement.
{"formula": "CoGa2S4", "space_group": "I-42m", "property": "relaxed structure and formation energy", "method": {"name": "r²SCAN", "program": "dft", "known_error": "On compounds other than oxides and halides in our tests, it missed measured formation enthalpies by 0.06 eV per atom and volumes by 1.6% on average. Its competing phases and elements may have used any of our builds. Put on one zero, their energies agreed within 0.13 meV per atom in nine of ten, but about one magnetic run in fifty ended in another state."}, "notes": ["A learned potential took the relaxation's first steps, and DFT finished it. No distortion of lower symmetry was looked for, except any that an order of spins or orbitals brings, so the crystal may be unstable against one.", "The hull is built from a list of measured and predicted phases of these elements, in the same method. Most of those were relaxed by a learned potential and then loosely by DFT, which in a few left the potential's cell as it was.", "In our tests the cohesive energies of 22 transition metals missed by 0.4 eV per atom on average, and a compound carries its elements' errors in proportion.", "Its gap is called direct or indirect in the zone of the magnetic cell, which is twice as large as the crystal's primitive cell and folds its bands.", "r²SCAN can choose the wrong magnetic order, or give one to a crystal that really has none."], "caution": "Some of these results are doubtful; see the notes after them.", "values": {"formation_energy_eV_per_atom": -0.737, "energy_above_hull_meV_per_atom": 6, "cohesive_energy_eV_per_atom": 3.91, "band_gap_eV": 1.49, "gap_is_direct": false, "least_direct_gap_eV": 1.5, "density_g_per_cm3": 3.77, "volume_Å3_per_atom": 20.55, "magnetic_order": "antiferromagnetic", "kind_of_order_is_decided_in_this_method": true, "net_moment_μB_per_formula_unit": 0.0, "dimensions_of_bonding": 3, "is_polar": false, "nearest_neighbours_Å": {"Co–S": 2.28, "Ga–S": 2.29}, "neighbours": {"Co": "4 S at 2.28 Å [CoS₄ tetrahedron]", "Ga": "4 S at 2.29 Å [GaS₄ tetrahedron]", "S": "1 Co at 2.28 Å and 2 Ga at 2.29 Å"}, "shortest_distances_of_other_pairs_Å": {"Ga–Ga": 3.66, "Co–Ga": 3.73}, "lowest_mixture_of_other_formulas": [{"formula": "Ga2S3", "space_group": "Cc", "share_of_atoms": 0.714, "formation_energy_eV_per_atom": -0.813, "structure_is_from": "the Materials Project"}, {"formula": "CoS", "space_group": "F-43m", "share_of_atoms": 0.286, "formation_energy_eV_per_atom": -0.51, "structure_is_from": "our own calculations"}], "energy_above_that_mixture_meV_per_atom": -11}, "structure": {"cell": {"a": 5.18, "c": 10.723}, "sites": [["Co", "2a", 0, 0, 0], ["Ga", "4d", 0, 0.5, 0.25], ["S", "8i", 0.2438, 0.2438, 0.3787]], "relaxed_in": "r²SCAN", "before_relaxation": {"source": "a calculated one from the Alexandria database", "space_group": "I-42m", "cell": {"a": 5.224, "c": 10.74}, "sites": [["Co", "2a", 0, 0, 0], ["Ga", "4d", 0, 0.5, 0.25], ["S", "8i", 0.2471, 0.2471, 0.3804]]}}, "notes_on_the_results": {"notes": ["Through its 4 S, Co shares corners with 8 Ga. Through its 4 S, Ga shares corners with 4 Co and 4 Ga (Ga–S–Ga 106°).", "The formation energy is relative to ferromagnetic fcc Co (lower in r²SCAN than its usual form), α-Ga and orthorhombic S₈.", "The crystal lies 6 meV per atom above another structure of this formula, one from the Materials Project in space group I-4. That structure has a formation energy of −0.743 eV per atom and 20.6 Å³ per atom, and is listed with 7 atoms in its primitive cell. On its own mesh of k-points, that structure's gap is 1.6 eV in r²SCAN (a full calculation may find another magnetic order, and a gap that differs by about 1 eV). The Materials Project or the COD lists a sample in that space group.", "Without a U, the gap in r²SCAN of a compound with moments on an open d shell can be several times too narrow."]}, "run_times": {"relaxation_and_ground_state": ["The learned potential PET-OMat, first guess at the structure, which DFT may not use (7 atoms): 11 s on 4 vCPUs (AMD EPYC).", "r²SCAN single point, 9 runs: from 6 s (7 atoms, 75 k-points, light settings) to 15 s (7 atoms, 245 k-points, spin-polarised) on 4 vCPUs (AMD EPYC), summing to 98 s.", "r²SCAN single point (14 atoms, 128 k-points, spin-polarised): 12 s on 16 vCPUs (AMD EPYC).", "r²SCAN relaxation (7 atoms, 75 k-points, spin-polarised, 6 steps): 17 s on 4 vCPUs (AMD EPYC).", "r²SCAN single point with band energies, 2 runs (14 atoms, 128 k-points, spin-polarised): 25 s (bands at 78 k-points) and 29 s (bands at 68 k-points) on 16 vCPUs (AMD EPYC).", "Together these used 26 vCPU-minutes."]}}